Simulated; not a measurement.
{"formula": "Sc8Ni2Pt", "space_group": "C2/m", "property": "magnetic moments under pressure", "method": {"name": "r²SCAN, from cells of slightly less and more volume with the shape and atoms relaxed, at 0 K", "program": "dft", "known_error": "In our tests of r²SCAN on three strongly magnetic metals, the net moment's fall with pressure was within 12% of the measured one in two of them, but three times too small in YFe₂, and in 29 crystals whose d ln m/d ln V was 1 or more, another meta-GGA found no magnetic order in half, and typically differed by a factor of two in the rest."}, "notes": ["The values leave out spin–orbit coupling."], "caution": "The crystal's structure or ground state is in some doubt; see the notes after the results.", "structure": {"cell": {"a": 15.783, "b": 4.68, "c": 6.268, "beta": 108.96}, "sites": [["Sc", "4i", 0.0974, 0, 0.4583], ["Sc", "4i", 0.1736, 0, 0.9762], ["Sc", "4i", 0.3036, 0, 0.6872], ["Sc", "4i", 0.4663, 0, 0.2152], ["Ni", "4i", 0.3177, 0, 0.3006], ["Pt", "2a", 0, 0, 0]], "relaxed_in": "r²SCAN", "starting_structure": "a guess, made by putting other elements into another crystal's structure, and relaxing or resizing it with learned potentials"}, "values": {"log_moment_slope_with_log_volume": 0.7, "hydrostatic_bulk_modulus_GPa": 83.5}, "ground_state": {"method": "r²SCAN", "program": "dft", "energy_above_hull_meV_per_atom": 2, "magnetic_order": "ferromagnetic", "kind_of_order_is_decided_in_this_method": false}, "notes_on_the_results": {"notes": ["With 2% less and more volume (steps of 0.02 in ln V), and the shape and atoms relaxed, in the same magnetic order, the pressure changes by +1.74 and −1.60 GPa, which is a bulk modulus of 83.5 GPa. Each 1% of volume changes a by 0.36%, b by 0.33% and c by 0.28%, and the angles too.", "The integral of the spin density's size, which is 0.11 μB per atom, changes by −1.17% when squeezed and by +1.64% when stretched, so d ln m/d ln V is 0.70. The net moment changes by −0.003 and +0.008 μB per formula unit.", "The remaining notes are on the crystal's structure and ground state.", "The magnetic order is undecided, since the lowest states are too close to rank with confidence. DFT often gives a metal weak moments that the real one lacks, so this one's may not be real."]}, "run_times": {"this_property": ["r²SCAN relaxation in a fixed cell, 9 runs (11 atoms, 432 k-points, spin-polarised): from 52 s to 3.5 min (both of those: 3 steps) on 16 vCPUs, summing to 17 min."]}}